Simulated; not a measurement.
{"formula": "Er4RhIn", "space_group": "F-43m", "property": "plasma frequency and Fermi velocity", "method": {"name": "r²SCAN", "program": "Our DFT code and BoltzTraP2 26.3.1", "known_error": "In our tests on 28 metals, its plasma frequencies missed the measured ones by 13% in the median and were mostly too high, most of all in the magnets Fe and FeSn, at 1.7 and 2.6 times the measured."}, "notes": ["BoltzTraP2 interpolated the bands from 45 irreducible k-points. The sums over the Fermi surface are at 300 K, without spin–orbit coupling. The plasma frequency is Drude's, unscreened. All electrons are taken to have one mean free path λ, which isn't calculated. Correlations that make electrons heavier are left out.", "The remaining notes are on the crystal's structure and ground state.", "Er is calculated as trivalent, with its 4f electrons held in the core, so their moment and levels are left out. Its PAW file is pslibrary's, regenerated with an added f projector that was set by agreement with VASP."], "values": {"plasma_frequency_eV": 1.1, "rms_fermi_velocity_1e5_m_per_s": 1.86, "resistivity_times_mean_free_path_1e-16_ohm_m2": 81.6}, "structure": {"cell": {"a": 13.449}, "sites": [["Er", "16e", 0.0992, 0.0992, 0.0992], ["Er", "24f", 0.3114, 0, 0], ["Er", "24g", 0.5606, 0.25, 0.25], ["Rh", "16e", 0.8922, 0.8922, 0.8922], ["In", "16e", 0.3331, 0.3331, 0.3331]], "relaxed_in": "r²SCAN", "starting_structure": "a calculated one from the Materials Project"}, "ground_state": {"method": "r²SCAN", "program": "our DFT code", "energy_above_hull_meV_per_atom": 0, "magnetic_order_without_4f_moments": "none"}, "notes_on_the_results": {"notes": ["On their own k-mesh, these sums have 0.34 states per eV and atom at the Fermi level."]}, "run_times": {"this_property": ["Our DFT code, r²SCAN single point with band energies, 5 runs (24 atoms, 4×4×4 k-mesh): from 17 s (bands at 10 k-points) to 2.7 min (bands at 320 k-points) on 16 vCPUs (AMD EPYC), summing to 6.4 min.", "BoltzTraP2, band interpolation and Boltzmann transport, 3 runs (24 atoms, 12 bands): from 3 s (10 irreducible k-points) to 3 s (45 irreducible k-points) on 4 vCPUs (AMD EPYC), summing to 9 s.", "Together these used 1.7 vCPU-hours."]}}